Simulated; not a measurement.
{"formula": "LiEu2(CN2)I3", "space_group": "Fd-3m", "property": "orbital make-up of the electronic states", "method": {"name": "r²SCAN, with Löwdin's projections of the states", "program": "our DFT code", "known_error": "In our tests on 61 crystals, our DFT code and VASP agreed within 0.05 eV on a centre and 1 point on a share nine times in ten, but another choice of orbitals often changes a share by 10 to 60% of itself, and typically moves a centre by 0.1 eV, or by 0.3 for an early metal's d and 0.7 for a metal's p."}, "notes": ["Our DFT code projects the states on free atoms' orbitals, made orthogonal by Löwdin's method, and our own script averages over energy, so counts and shares are approximate.", "A shell's centre is the mean energy of the middle 80% of its filled states, over all its element's atoms, and its marks are the means around their 10% and 90% points. Its count includes its share of the bonds, so a formally empty shell has one too.", "What a shell has below the lowest energy that is counted, as in the 2s bands of N, O and F, is left out, so its count can be short.", "Energies are from the valence-band top, and states are counted down to −12 eV. A shell may have gaps between its marks, so its centre is a mean and needn't be a level. Weight in a distant band can pull a mark far out, and the centre too.", "The shares of the highest filled and the lowest empty state are means over any states that are degenerate with them. Those within 0.3 eV can differ, since a flatter band nearby can outweigh that state.", "The rest of the states lies in shells that aren't named, such as most elements' outer s, or in no orbital, as between the atoms. Most metals' empty p shells aren't projected on, so their neighbours' counts and shares take in part of that weight.", "The d shell of Eu is wide enough to take in part of the neighbours' states, so its weight in the filled states can be too high.", "These states are calculated without spin–orbit coupling, which would split Eu 4f and I 5p.", "The remaining notes are on the crystal's structure and ground state.", "r²SCAN can make the volume of a compound of divalent Eu 5% too small.", "r²SCAN puts europium's filled 4f states too high, so the real gap may be much wider than r²SCAN's.", "With spin–orbit coupling a gap in r²SCAN is usually too narrow, so it needn't be nearer the real one than the gap without.", "r²SCAN can choose the wrong magnetic order, or give one to a crystal that really has none."], "caution": "The crystal's structure or ground state is in some doubt; see the notes after the results.", "structure": {"origin_choice": 2, "cell": {"a": 15.193}, "sites": [["Li", "16c", 0, 0, 0], ["Eu", "32e", 0.283, 0.283, 0.283], ["C", "16d", 0.5, 0.5, 0.5], ["N", "32e", 0.4532, 0.4532, 0.4532], ["I", "48f", 0.3246, 0.125, 0.125]], "relaxed_in": "r²SCAN", "starting_structure": "a measured one from the Crystallography Open Database"}, "values": {"filled_shells": {"Eu 5d": {"electrons_per_atom": 0.9, "centre_eV": -4.97, "lower_mark_eV": -7.8, "upper_mark_eV": -3.0}, "Eu 4f": {"electrons_per_atom": 7.0, "centre_eV": -0.1, "lower_mark_eV": -0.2, "upper_mark_eV": 0.0}, "C 2p": {"electrons_per_atom": 1.9, "centre_eV": -7.33, "lower_mark_eV": -7.5, "upper_mark_eV": -6.7}, "N 2p": {"electrons_per_atom": 3.9, "centre_eV": -5.64, "lower_mark_eV": -8.1, "upper_mark_eV": -3.2}, "I 5p": {"electrons_per_atom": 5.4, "centre_eV": -4.15, "lower_mark_eV": -5.4, "upper_mark_eV": -3.1}}, "shares_within_0.3_eV_of_the_valence_band_top_percent": {"Eu 4f": 99}, "shares_within_0.3_eV_of_the_conduction_band_bottom_percent": {"Eu 5d": 69, "C 2p": 16, "N 2p": 5, "Eu 4f": 2, "I 5p": 2, "the rest": 6}, "shares_of_the_highest_filled_state_percent": {"Eu 4f": 97, "N 2p": 1, "I 5p": 1, "Eu 5d": 1}, "shares_of_the_lowest_empty_state_percent": {"Eu 5d": 69, "C 2p": 17, "N 2p": 5, "Eu 4f": 3, "I 5p": 1, "the rest": 5}, "other_spins_edge_below_the_valence_band_top_eV": 2.8, "other_spins_edge_above_the_conduction_band_bottom_eV": 0.54, "top_and_bottom_have_opposite_spins": false}, "ground_state": {"method": "r²SCAN", "program": "our DFT code", "energy_above_hull_meV_per_atom": 0, "magnetic_order": "ferromagnetic"}, "notes_on_the_results": {"notes": ["The remaining notes are on the crystal's structure and ground state.", "The competing phase LiI in space group P6_3mc has its ions in tetrahedra, and isn't the usual form, which is rock salt.", "The ground state's band edges weren't searched for again with spin–orbit coupling, so its gap with that may be too wide."]}, "run_times": {"this_property": ["Our DFT code, r²SCAN single point with density of states (36 atoms, 3×3×3 k-mesh, 7×7×7 k-mesh for the density of states, spin-polarised): 2.3 min on 16 vCPUs (AMD EPYC)."]}}